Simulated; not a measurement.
{"series": "A free film of ZrO2, 6 layers of cations thick, with 4 in each, at its crystal's own lattice, doped with 1 × (1 Ge for Zr) in the cell", "what_changes": "the phase and its face", "about": "These values are gathered from the members' own records, and the series may have further members that aren't given here. A pair of members is compared in the methods that have both. The methods disagree on it if two put it in opposite orders, each by more than any stated margin, and it's otherwise too close to tell if one is within that margin. Signs are counted likewise. A percentage is null where the mean size is within the margin. Agreement between methods doesn't show that they're right.", "quantities": [{"quantity": "the segregation energy from the middle to the top layer, in eV for each atom of the first-named dopant", "methods_and_checks": ["Single points, in VASP unless another code is named, on r²SCAN+rVV10 structures that the learned potential PET-MAD searched, at 0 K with static nuclei. One-shot HSE06 is HSE06's energy and levels on r²SCAN+rVV10's orbitals, without self-consistency. Each member is in the lowest form that was found to keep its phase and its dopants' depth, and their sites in those needn't be alike. r²SCAN+rVV10's segregation energies, against 4 estimated from annealed surfaces (Y in ZrO2 and Al2O3, Ca in MgO and Mg in Al2O3): 143% off on average (our mark is 50%), and 3 are too large in size; 4 of 4 have the right sign. This missed our marks. Their trends across dopants, and the solution energies, are unchecked. A search with twice the effort, from another seed, found a lower form, by over 0.05 eV a cell, in 3 of 35 of the dopants' depths that keep their phase. The largest gain was 1.05 eV a cell, or 70% of their mean solution energy."], "members": [{"member": "antipolar orthorhombic (Pbca), (001)", "note": "Its record lists doubts. Both faces are grooved, as each outer plane has only half of its cations, in ridges. The layers here are equal groups of cations in order of height, so the top one is the ridge and half of the plane under it, and the second has the rest of that plane and half of the next. The middle has that one's other half, so a dopant there can lie as near a face as one in the second layer. Depths count from halfway up the ridge.", "r²SCAN+rVV10": -1.892, "r²SCAN": -1.796, "PBEsol": -1.61, "LDA": -1.788, "one-shot HSE06": -1.791}, {"member": "monoclinic (P2₁/c), (-111)", "r²SCAN+rVV10": -0.689, "r²SCAN": -0.574, "PBEsol": -0.511, "LDA": -0.504, "one-shot HSE06": -0.434}, {"member": "monoclinic (P2₁/c), (001)", "note": "Its record lists doubts.", "r²SCAN+rVV10": -1.103, "r²SCAN": -1.122, "PBEsol": -1.109, "LDA": -1.194, "one-shot HSE06": -1.322}, {"member": "monoclinic (P2₁/c), (111)", "note": "Its record lists doubts.", "r²SCAN+rVV10": -0.728, "r²SCAN": -0.747, "PBEsol": -0.774, "LDA": -0.802, "one-shot HSE06": -0.932}, {"member": "polar orthorhombic (Pca2₁), (001), with 2 × (OH⁻ added on the polarisation's positive face and H⁺ added on its negative one)", "note": "Its top is the polarisation's negative face.", "r²SCAN+rVV10": -1.313, "r²SCAN": -1.308, "PBEsol": -1.398, "LDA": -1.493, "one-shot HSE06": -1.536}, {"member": "polar orthorhombic (Pca2₁), (010)", "note": "Its record lists doubts.", "r²SCAN+rVV10": -0.467, "r²SCAN": -0.471, "PBEsol": -0.465, "LDA": -0.521, "one-shot HSE06": -0.655}, {"member": "polar orthorhombic (Pca2₁), (100)", "note": "The film leaves its phase with the dopants in the second layer and in the middle, so no value here counts from that. The undoped film may have such a lower form too, whether or not its own record has found one, so this doesn't show that the dopants cause it."}, {"member": "polar orthorhombic (Pca2₁), (111), with 1 × (OH⁻ added on the polarisation's positive face and H⁺ added on its negative one)", "note": "Its record lists doubts. Its top is the polarisation's negative face.", "r²SCAN+rVV10": -0.516, "r²SCAN": -0.516, "PBEsol": -0.479, "LDA": -0.484, "one-shot HSE06": -0.536}, {"member": "tetragonal (P4₂/nmc), (101)", "r²SCAN+rVV10": 0.014, "r²SCAN": 0.006, "PBEsol": 0.019, "LDA": 0.011, "one-shot HSE06": 0.011}], "agreement": {"margin": 0.03, "all methods": {"on_each_member's_sign": {"agree": 7, "disagree": 0, "too_close_to_tell": 1}, "on_each_pair's_order": {"agree": 25, "disagree": 3}}, "r²SCAN against r²SCAN+rVV10": {"on_each_member's_sign": {"agree": 7, "disagree": 0, "too_close_to_tell": 1}, "on_each_pair's_order": {"agree": 28, "disagree": 0}, "mean_difference": 0.0207, "mean_absolute_difference_as_percent_of_the_mean_size": 4.0, "mean_absolute_difference_in_changes_between_members_as_percent_of_their_mean_size": 8.0}, "PBEsol against r²SCAN+rVV10": {"on_each_member's_sign": {"agree": 7, "disagree": 0, "too_close_to_tell": 1}, "on_each_pair's_order": {"agree": 27, "disagree": 0, "too_close_to_tell": 1}, "mean_difference": 0.0459, "mean_absolute_difference_as_percent_of_the_mean_size": 9.5, "mean_absolute_difference_in_changes_between_members_as_percent_of_their_mean_size": 19.7}, "LDA against r²SCAN+rVV10": {"on_each_member's_sign": {"agree": 7, "disagree": 0, "too_close_to_tell": 1}, "on_each_pair's_order": {"agree": 25, "disagree": 1, "too_close_to_tell": 2}, "mean_difference": -0.0101, "mean_absolute_difference_as_percent_of_the_mean_size": 10.8, "mean_absolute_difference_in_changes_between_members_as_percent_of_their_mean_size": 20.1}, "one-shot HSE06 against r²SCAN+rVV10": {"on_each_member's_sign": {"agree": 7, "disagree": 0, "too_close_to_tell": 1}, "on_each_pair's_order": {"agree": 25, "disagree": 3}, "mean_difference": -0.0626, "mean_absolute_difference_as_percent_of_the_mean_size": 18.0, "mean_absolute_difference_in_changes_between_members_as_percent_of_their_mean_size": 29.5}}}, {"quantity": "the segregation energy from the middle to the second layer, in eV for each atom of the first-named dopant", "methods_and_checks": ["Single points, in VASP unless another code is named, on r²SCAN+rVV10 structures that the learned potential PET-MAD searched, at 0 K with static nuclei. One-shot HSE06 is HSE06's energy and levels on r²SCAN+rVV10's orbitals, without self-consistency. Each member is in the lowest form that was found to keep its phase and its dopants' depth, and their sites in those needn't be alike. r²SCAN+rVV10's segregation energies, against 4 estimated from annealed surfaces (Y in ZrO2 and Al2O3, Ca in MgO and Mg in Al2O3): 143% off on average (our mark is 50%), and 3 are too large in size; 4 of 4 have the right sign. This missed our marks. Their trends across dopants, and the solution energies, are unchecked. A search with twice the effort, from another seed, found a lower form, by over 0.05 eV a cell, in 3 of 35 of the dopants' depths that keep their phase. The largest gain was 1.05 eV a cell, or 70% of their mean solution energy."], "members": [{"member": "antipolar orthorhombic (Pbca), (001)", "note": "Its record lists doubts. Both faces are grooved, as each outer plane has only half of its cations, in ridges. The layers here are equal groups of cations in order of height, so the top one is the ridge and half of the plane under it, and the second has the rest of that plane and half of the next. The middle has that one's other half, so a dopant there can lie as near a face as one in the second layer. Depths count from halfway up the ridge.", "r²SCAN+rVV10": -1.164, "r²SCAN": -1.061, "PBEsol": -1.01, "LDA": -1.181, "one-shot HSE06": -1.1}, {"member": "monoclinic (P2₁/c), (-111)", "r²SCAN+rVV10": -0.045, "r²SCAN": -0.036, "PBEsol": -0.042, "LDA": -0.05, "one-shot HSE06": -0.029}, {"member": "monoclinic (P2₁/c), (001)", "note": "Its record lists doubts.", "r²SCAN+rVV10": -0.259, "r²SCAN": -0.276, "PBEsol": -0.236, "one-shot HSE06": -0.312}, {"member": "monoclinic (P2₁/c), (111)", "note": "Its record lists doubts.", "r²SCAN+rVV10": -0.377, "r²SCAN": -0.379, "PBEsol": -0.374, "LDA": -0.388, "one-shot HSE06": -0.404}, {"member": "polar orthorhombic (Pca2₁), (010)", "note": "Its record lists doubts.", "r²SCAN+rVV10": -0.471, "r²SCAN": -0.481, "PBEsol": -0.482, "LDA": -0.567, "one-shot HSE06": -0.6}, {"member": "polar orthorhombic (Pca2₁), (100)", "note": "The film leaves its phase with the dopants in the second layer and in the middle, so no value here counts from that. The undoped film may have such a lower form too, whether or not its own record has found one, so this doesn't show that the dopants cause it."}, {"member": "tetragonal (P4₂/nmc), (101)", "r²SCAN+rVV10": -0.08, "r²SCAN": -0.079, "PBEsol": -0.048, "LDA": -0.053, "one-shot HSE06": -0.069}]}, {"quantity": "the segregation energy from the second to the top layer, in eV for each atom of the first-named dopant", "methods_and_checks": ["Single points, in VASP unless another code is named, on r²SCAN+rVV10 structures that the learned potential PET-MAD searched, at 0 K with static nuclei. One-shot HSE06 is HSE06's energy and levels on r²SCAN+rVV10's orbitals, without self-consistency. Each member is in the lowest form that was found to keep its phase and its dopants' depth, and their sites in those needn't be alike. r²SCAN+rVV10's segregation energies, against 4 estimated from annealed surfaces (Y in ZrO2 and Al2O3, Ca in MgO and Mg in Al2O3): 143% off on average (our mark is 50%), and 3 are too large in size; 4 of 4 have the right sign. This missed our marks. Their trends across dopants, and the solution energies, are unchecked. A search with twice the effort, from another seed, found a lower form, by over 0.05 eV a cell, in 3 of 35 of the dopants' depths that keep their phase. The largest gain was 1.05 eV a cell, or 70% of their mean solution energy."], "members": [{"member": "antipolar orthorhombic (Pbca), (001)", "note": "Its record lists doubts. Both faces are grooved, as each outer plane has only half of its cations, in ridges. The layers here are equal groups of cations in order of height, so the top one is the ridge and half of the plane under it, and the second has the rest of that plane and half of the next. The middle has that one's other half, so a dopant there can lie as near a face as one in the second layer. Depths count from halfway up the ridge.", "r²SCAN+rVV10": -0.729, "r²SCAN": -0.735, "PBEsol": -0.6, "LDA": -0.607, "one-shot HSE06": -0.69}, {"member": "monoclinic (P2₁/c), (-111)", "r²SCAN+rVV10": -0.643, "r²SCAN": -0.538, "PBEsol": -0.47, "LDA": -0.454, "one-shot HSE06": -0.405}, {"member": "monoclinic (P2₁/c), (001)", "note": "Its record lists doubts.", "r²SCAN+rVV10": -0.844, "r²SCAN": -0.846, "PBEsol": -0.873, "LDA": -0.974, "one-shot HSE06": -1.009}, {"member": "monoclinic (P2₁/c), (111)", "note": "Its record lists doubts.", "r²SCAN+rVV10": -0.351, "r²SCAN": -0.368, "PBEsol": -0.4, "LDA": -0.414, "one-shot HSE06": -0.528}, {"member": "polar orthorhombic (Pca2₁), (010)", "note": "Its record lists doubts.", "r²SCAN+rVV10": 0.004, "r²SCAN": 0.01, "PBEsol": 0.017, "LDA": 0.046, "one-shot HSE06": -0.055}, {"member": "polar orthorhombic (Pca2₁), (100)", "note": "The film leaves its phase with the dopants in the second layer and in the middle, so no value here counts from that. The undoped film may have such a lower form too, whether or not its own record has found one, so this doesn't show that the dopants cause it."}, {"member": "tetragonal (P4₂/nmc), (101)", "r²SCAN+rVV10": 0.094, "r²SCAN": 0.085, "PBEsol": 0.068, "LDA": 0.064, "one-shot HSE06": 0.08}], "agreement": {"margin": 0.03, "all methods": {"on_each_member's_sign": {"agree": 5, "disagree": 1}, "on_each_pair's_order": {"agree": 13, "disagree": 1, "too_close_to_tell": 1}}, "r²SCAN against r²SCAN+rVV10": {"on_each_member's_sign": {"agree": 5, "disagree": 0, "too_close_to_tell": 1}, "on_each_pair's_order": {"agree": 15, "disagree": 0}, "mean_difference": 0.0128, "mean_absolute_difference_as_percent_of_the_mean_size": 5.4, "mean_absolute_difference_in_changes_between_members_as_percent_of_their_mean_size": 9.2}, "PBEsol against r²SCAN+rVV10": {"on_each_member's_sign": {"agree": 5, "disagree": 0, "too_close_to_tell": 1}, "on_each_pair's_order": {"agree": 15, "disagree": 0}, "mean_difference": 0.0352, "mean_absolute_difference_as_percent_of_the_mean_size": 15.7, "mean_absolute_difference_in_changes_between_members_as_percent_of_their_mean_size": 22.6}, "LDA against r²SCAN+rVV10": {"on_each_member's_sign": {"agree": 5, "disagree": 0, "too_close_to_tell": 1}, "on_each_pair's_order": {"agree": 14, "disagree": 0, "too_close_to_tell": 1}, "mean_difference": 0.0217, "mean_absolute_difference_as_percent_of_the_mean_size": 21.6, "mean_absolute_difference_in_changes_between_members_as_percent_of_their_mean_size": 30.9}, "one-shot HSE06 against r²SCAN+rVV10": {"on_each_member's_sign": {"agree": 5, "disagree": 0, "too_close_to_tell": 1}, "on_each_pair's_order": {"agree": 14, "disagree": 1}, "mean_difference": -0.023, "mean_absolute_difference_as_percent_of_the_mean_size": 26.0, "mean_absolute_difference_in_changes_between_members_as_percent_of_their_mean_size": 38.0}}}, {"quantity": "the solution energy in the middle, against the dopants' and the host's own compounds, in eV for each atom of the first-named dopant", "methods_and_checks": ["Single points, in VASP unless another code is named, on r²SCAN+rVV10 structures that the learned potential PET-MAD searched, at 0 K with static nuclei. One-shot HSE06 is HSE06's energy and levels on r²SCAN+rVV10's orbitals, without self-consistency. Each member is in the lowest form that was found to keep its phase and its dopants' depth, and their sites in those needn't be alike. r²SCAN+rVV10's segregation energies, against 4 estimated from annealed surfaces (Y in ZrO2 and Al2O3, Ca in MgO and Mg in Al2O3): 143% off on average (our mark is 50%), and 3 are too large in size; 4 of 4 have the right sign. This missed our marks. Their trends across dopants, and the solution energies, are unchecked. A search with twice the effort, from another seed, found a lower form, by over 0.05 eV a cell, in 3 of 35 of the dopants' depths that keep their phase. The largest gain was 1.05 eV a cell, or 70% of their mean solution energy."], "members": [{"member": "antipolar orthorhombic (Pbca), (001)", "note": "Its record lists doubts. Both faces are grooved, as each outer plane has only half of its cations, in ridges. The layers here are equal groups of cations in order of height, so the top one is the ridge and half of the plane under it, and the second has the rest of that plane and half of the next. The middle has that one's other half, so a dopant there can lie as near a face as one in the second layer. Depths count from halfway up the ridge.", "r²SCAN+rVV10": 1.43, "r²SCAN": 1.382, "PBEsol": 1.241, "LDA": 1.381, "one-shot HSE06": 1.433}, {"member": "monoclinic (P2₁/c), (-111)", "r²SCAN+rVV10": 1.156, "r²SCAN": 1.116, "PBEsol": 1.013, "LDA": 1.077, "one-shot HSE06": 1.107}, {"member": "monoclinic (P2₁/c), (001)", "note": "Its record lists doubts.", "r²SCAN+rVV10": 0.632, "r²SCAN": 0.584, "PBEsol": 0.55, "LDA": 0.699, "one-shot HSE06": 0.613}, {"member": "monoclinic (P2₁/c), (111)", "note": "Its record lists doubts.", "r²SCAN+rVV10": 1.12, "r²SCAN": 1.086, "PBEsol": 1.035, "LDA": 1.142, "one-shot HSE06": 1.129}, {"member": "polar orthorhombic (Pca2₁), (001), with 2 × (OH⁻ added on the polarisation's positive face and H⁺ added on its negative one)", "note": "Its top is the polarisation's negative face.", "r²SCAN+rVV10": 0.792, "r²SCAN": 0.709, "PBEsol": 0.668, "LDA": 0.826, "one-shot HSE06": 0.709}, {"member": "polar orthorhombic (Pca2₁), (010)", "note": "Its record lists doubts.", "r²SCAN+rVV10": 0.278, "r²SCAN": 0.229, "PBEsol": 0.248, "LDA": 0.404, "one-shot HSE06": 0.337}, {"member": "polar orthorhombic (Pca2₁), (100)", "note": "The film leaves its phase with the dopants in the second layer and in the middle, so no value here counts from that. The undoped film may have such a lower form too, whether or not its own record has found one, so this doesn't show that the dopants cause it."}, {"member": "polar orthorhombic (Pca2₁), (111), with 1 × (OH⁻ added on the polarisation's positive face and H⁺ added on its negative one)", "note": "Its record lists doubts. Its top is the polarisation's negative face.", "r²SCAN+rVV10": 1.147, "r²SCAN": 1.078, "PBEsol": 0.999, "LDA": 1.14, "one-shot HSE06": 1.08}, {"member": "tetragonal (P4₂/nmc), (101)", "r²SCAN+rVV10": 0.299, "r²SCAN": 0.25, "PBEsol": 0.161, "LDA": 0.287, "one-shot HSE06": 0.226}], "agreement": {"margin": 0.03, "all methods": {"on_each_member's_sign": {"agree": 8, "disagree": 0}, "on_each_pair's_order": {"agree": 24, "disagree": 2, "too_close_to_tell": 2}}, "r²SCAN against r²SCAN+rVV10": {"on_each_member's_sign": {"agree": 8, "disagree": 0}, "on_each_pair's_order": {"agree": 24, "disagree": 0, "too_close_to_tell": 4}, "mean_difference": -0.0525, "mean_absolute_difference_as_percent_of_the_mean_size": 6.1, "mean_absolute_difference_in_changes_between_members_as_percent_of_their_mean_size": 3.5}, "PBEsol against r²SCAN+rVV10": {"on_each_member's_sign": {"agree": 8, "disagree": 0}, "on_each_pair's_order": {"agree": 24, "disagree": 0, "too_close_to_tell": 4}, "mean_difference": -0.117, "mean_absolute_difference_as_percent_of_the_mean_size": 13.7, "mean_absolute_difference_in_changes_between_members_as_percent_of_their_mean_size": 11.5}, "LDA against r²SCAN+rVV10": {"on_each_member's_sign": {"agree": 8, "disagree": 0}, "on_each_pair's_order": {"agree": 24, "disagree": 1, "too_close_to_tell": 3}, "mean_difference": 0.0127, "mean_absolute_difference_as_percent_of_the_mean_size": 5.8, "mean_absolute_difference_in_changes_between_members_as_percent_of_their_mean_size": 15.3}, "one-shot HSE06 against r²SCAN+rVV10": {"on_each_member's_sign": {"agree": 8, "disagree": 0}, "on_each_pair's_order": {"agree": 24, "disagree": 0, "too_close_to_tell": 4}, "mean_difference": -0.0275, "mean_absolute_difference_as_percent_of_the_mean_size": 5.3, "mean_absolute_difference_in_changes_between_members_as_percent_of_their_mean_size": 11.6}}}, {"quantity": "the solution energy in the top layer, against the dopants' and the host's own compounds, in eV for each atom of the first-named dopant", "methods_and_checks": ["Single points, in VASP unless another code is named, on r²SCAN+rVV10 structures that the learned potential PET-MAD searched, at 0 K with static nuclei. One-shot HSE06 is HSE06's energy and levels on r²SCAN+rVV10's orbitals, without self-consistency. Each member is in the lowest form that was found to keep its phase and its dopants' depth, and their sites in those needn't be alike. r²SCAN+rVV10's segregation energies, against 4 estimated from annealed surfaces (Y in ZrO2 and Al2O3, Ca in MgO and Mg in Al2O3): 143% off on average (our mark is 50%), and 3 are too large in size; 4 of 4 have the right sign. This missed our marks. Their trends across dopants, and the solution energies, are unchecked. A search with twice the effort, from another seed, found a lower form, by over 0.05 eV a cell, in 3 of 35 of the dopants' depths that keep their phase. The largest gain was 1.05 eV a cell, or 70% of their mean solution energy."], "members": [{"member": "antipolar orthorhombic (Pbca), (001)", "note": "Its record lists doubts. Both faces are grooved, as each outer plane has only half of its cations, in ridges. The layers here are equal groups of cations in order of height, so the top one is the ridge and half of the plane under it, and the second has the rest of that plane and half of the next. The middle has that one's other half, so a dopant there can lie as near a face as one in the second layer. Depths count from halfway up the ridge.", "r²SCAN+rVV10": -0.462, "r²SCAN": -0.414, "PBEsol": -0.369, "LDA": -0.406, "one-shot HSE06": -0.358}, {"member": "monoclinic (P2₁/c), (-111)", "r²SCAN+rVV10": 0.467, "r²SCAN": 0.542, "PBEsol": 0.502, "LDA": 0.573, "one-shot HSE06": 0.673}, {"member": "monoclinic (P2₁/c), (001)", "note": "Its record lists doubts.", "r²SCAN+rVV10": -0.471, "r²SCAN": -0.538, "PBEsol": -0.56, "LDA": -0.495, "one-shot HSE06": -0.709}, {"member": "monoclinic (P2₁/c), (111)", "note": "Its record lists doubts.", "r²SCAN+rVV10": 0.392, "r²SCAN": 0.339, "PBEsol": 0.26, "LDA": 0.34, "one-shot HSE06": 0.197}, {"member": "polar orthorhombic (Pca2₁), (001), with 2 × (OH⁻ added on the polarisation's positive face and H⁺ added on its negative one)", "note": "Its top is the polarisation's negative face.", "r²SCAN+rVV10": -0.521, "r²SCAN": -0.6, "PBEsol": -0.73, "LDA": -0.668, "one-shot HSE06": -0.827}, {"member": "polar orthorhombic (Pca2₁), (010)", "note": "Its record lists doubts.", "r²SCAN+rVV10": -0.188, "r²SCAN": -0.242, "PBEsol": -0.217, "LDA": -0.117, "one-shot HSE06": -0.318}, {"member": "polar orthorhombic (Pca2₁), (100)", "note": "The film leaves its phase with the dopants in the second layer and in the middle, so no value here counts from that. The undoped film may have such a lower form too, whether or not its own record has found one, so this doesn't show that the dopants cause it.", "r²SCAN+rVV10": -0.402, "r²SCAN": -0.445, "PBEsol": -0.382, "LDA": -0.252, "one-shot HSE06": -0.442}, {"member": "polar orthorhombic (Pca2₁), (111), with 1 × (OH⁻ added on the polarisation's positive face and H⁺ added on its negative one)", "note": "Its record lists doubts. Its top is the polarisation's negative face.", "r²SCAN+rVV10": 0.631, "r²SCAN": 0.562, "PBEsol": 0.52, "LDA": 0.657, "one-shot HSE06": 0.544}, {"member": "tetragonal (P4₂/nmc), (101)", "r²SCAN+rVV10": 0.313, "r²SCAN": 0.256, "PBEsol": 0.18, "LDA": 0.298, "one-shot HSE06": 0.237}], "agreement": {"margin": 0.03, "all methods": {"on_each_member's_sign": {"agree": 9, "disagree": 0}, "on_each_pair's_order": {"agree": 32, "disagree": 3, "too_close_to_tell": 1}}, "r²SCAN against r²SCAN+rVV10": {"on_each_member's_sign": {"agree": 9, "disagree": 0}, "on_each_pair's_order": {"agree": 33, "disagree": 1, "too_close_to_tell": 2}, "mean_difference": -0.0332, "mean_absolute_difference_as_percent_of_the_mean_size": 14.2, "mean_absolute_difference_in_changes_between_members_as_percent_of_their_mean_size": 10.4}, "PBEsol against r²SCAN+rVV10": {"on_each_member's_sign": {"agree": 9, "disagree": 0}, "on_each_pair's_order": {"agree": 33, "disagree": 0, "too_close_to_tell": 3}, "mean_difference": -0.0617, "mean_absolute_difference_as_percent_of_the_mean_size": 22.1, "mean_absolute_difference_in_changes_between_members_as_percent_of_their_mean_size": 21.3}, "LDA against r²SCAN+rVV10": {"on_each_member's_sign": {"agree": 9, "disagree": 0}, "on_each_pair's_order": {"agree": 35, "disagree": 0, "too_close_to_tell": 1}, "mean_difference": 0.019, "mean_absolute_difference_as_percent_of_the_mean_size": 16.8, "mean_absolute_difference_in_changes_between_members_as_percent_of_their_mean_size": 19.5}, "one-shot HSE06 against r²SCAN+rVV10": {"on_each_member's_sign": {"agree": 9, "disagree": 0}, "on_each_pair's_order": {"agree": 32, "disagree": 3, "too_close_to_tell": 1}, "mean_difference": -0.0847, "mean_absolute_difference_as_percent_of_the_mean_size": 35.9, "mean_absolute_difference_in_changes_between_members_as_percent_of_their_mean_size": 34.9}}}, {"quantity": "the change in the top's vacuum level over the bottom's, with the dopants in the top layer, in eV", "methods_and_checks": [{"for": ["antipolar orthorhombic (Pbca), (001)", "monoclinic (P2₁/c), (-111)", "monoclinic (P2₁/c), (001)", "monoclinic (P2₁/c), (111)", "polar orthorhombic (Pca2₁), (010)", "polar orthorhombic (Pca2₁), (100)", "tetragonal (P4₂/nmc), (101)"], "about": "Single points, in VASP unless another code is named, on r²SCAN+rVV10 structures that the learned potential PET-MAD searched, at 0 K with static nuclei. One-shot HSE06 is HSE06's energy and levels on r²SCAN+rVV10's orbitals, without self-consistency. Each member is in the lowest form that was found to keep its phase and its dopants' depth, and their sites in those needn't be alike. It hasn't been checked against measurements. A search with twice the effort, from another seed, found a lower form, by over 0.05 eV a cell, in 3 of 35 of the dopants' depths that keep their phase. The largest gain was 1.05 eV a cell, or 70% of their mean solution energy. A doped film often has several nearly tied forms, and which is lowest can change the vacuum's step by 1 eV, or as much as its whole size."}, {"for": ["polar orthorhombic (Pca2₁), (001), with 2 × (OH⁻ added on the polarisation's positive face and H⁺ added on its negative one)", "polar orthorhombic (Pca2₁), (111), with 1 × (OH⁻ added on the polarisation's positive face and H⁺ added on its negative one)"], "about": "Single points, in VASP unless another code is named, on r²SCAN+rVV10 structures that the learned potential PET-MAD searched, at 0 K with static nuclei. One-shot HSE06 is HSE06's energy and levels on r²SCAN+rVV10's orbitals, without self-consistency. Each member is in the lowest form that was found to keep its phase and its dopants' depth, and their sites in those needn't be alike. It hasn't been checked against measurements. A search with twice the effort, from another seed, found a lower form, by over 0.05 eV a cell, in 3 of 35 of the dopants' depths that keep their phase. The largest gain was 1.05 eV a cell, or 70% of their mean solution energy. With hydrogen on the faces, the levels depend on which of several nearly tied arrangements is lowest. In 33 of our first 94 watered films with several forms, those within 0.1 eV of each other differed by over 0.5 eV in the vacuum's step, and by up to 1.9 eV, or 30% of an ionisation energy. A doped film often has several nearly tied forms, and which is lowest can change the vacuum's step by 1 eV, or as much as its whole size."}], "members": [{"member": "antipolar orthorhombic (Pbca), (001)", "note": "Its record lists doubts. Both faces are grooved, as each outer plane has only half of its cations, in ridges. The layers here are equal groups of cations in order of height, so the top one is the ridge and half of the plane under it, and the second has the rest of that plane and half of the next. The middle has that one's other half, so a dopant there can lie as near a face as one in the second layer. Depths count from halfway up the ridge.", "r²SCAN+rVV10": -1.13, "r²SCAN": -1.14, "PBEsol": -1.05, "LDA": -1.05}, {"member": "monoclinic (P2₁/c), (-111)", "r²SCAN+rVV10": -0.13, "r²SCAN": -0.13, "PBEsol": -0.11, "LDA": -0.11}, {"member": "monoclinic (P2₁/c), (001)", "note": "Its record lists doubts. ", "PBEsol": -0.2}, {"member": "monoclinic (P2₁/c), (111)", "note": "Its record lists doubts.", "r²SCAN+rVV10": 0.4, "r²SCAN": 0.4, "PBEsol": 0.38, "LDA": 0.38}, {"member": "polar orthorhombic (Pca2₁), (001), with 2 × (OH⁻ added on the polarisation's positive face and H⁺ added on its negative one)", "note": "Its top is the polarisation's negative face.", "r²SCAN+rVV10": 0.98, "r²SCAN": 0.98, "PBEsol": 0.96, "LDA": 0.98}, {"member": "polar orthorhombic (Pca2₁), (010)", "note": "Its record lists doubts.", "r²SCAN+rVV10": -0.19, "r²SCAN": -0.19, "PBEsol": -0.18, "LDA": -0.18}, {"member": "polar orthorhombic (Pca2₁), (100)", "note": "The film leaves its phase with the dopants in the second layer and in the middle, so no value here counts from that. The undoped film may have such a lower form too, whether or not its own record has found one, so this doesn't show that the dopants cause it.", "r²SCAN+rVV10": -0.03, "r²SCAN": -0.03, "PBEsol": -0.02, "LDA": -0.03}, {"member": "polar orthorhombic (Pca2₁), (111), with 1 × (OH⁻ added on the polarisation's positive face and H⁺ added on its negative one)", "note": "Its record lists doubts. Its top is the polarisation's negative face.", "PBEsol": 0.19, "LDA": 0.19}, {"member": "tetragonal (P4₂/nmc), (101)", "r²SCAN+rVV10": 0.01, "r²SCAN": 0.01, "PBEsol": 0.0, "LDA": 0.0}]}, {"quantity": "the segregation energy from the middle to the bottom layer, in eV for each atom of the first-named dopant", "methods_and_checks": ["Single points, in VASP unless another code is named, on r²SCAN+rVV10 structures that the learned potential PET-MAD searched, at 0 K with static nuclei. One-shot HSE06 is HSE06's energy and levels on r²SCAN+rVV10's orbitals, without self-consistency. Each member is in the lowest form that was found to keep its phase and its dopants' depth, and their sites in those needn't be alike. r²SCAN+rVV10's segregation energies, against 4 estimated from annealed surfaces (Y in ZrO2 and Al2O3, Ca in MgO and Mg in Al2O3): 143% off on average (our mark is 50%), and 3 are too large in size; 4 of 4 have the right sign. This missed our marks. Their trends across dopants, and the solution energies, are unchecked. A search with twice the effort, from another seed, found a lower form, by over 0.05 eV a cell, in 3 of 35 of the dopants' depths that keep their phase. The largest gain was 1.05 eV a cell, or 70% of their mean solution energy."], "members": [{"member": "polar orthorhombic (Pca2₁), (001), with 2 × (OH⁻ added on the polarisation's positive face and H⁺ added on its negative one)", "note": "Its top is the polarisation's negative face.", "r²SCAN+rVV10": -1.17, "r²SCAN": -1.097, "PBEsol": -1.048, "LDA": -1.147, "one-shot HSE06": -1.046}, {"member": "polar orthorhombic (Pca2₁), (111), with 1 × (OH⁻ added on the polarisation's positive face and H⁺ added on its negative one)", "note": "Its record lists doubts. Its top is the polarisation's negative face.", "r²SCAN+rVV10": -0.646, "r²SCAN": -0.585, "PBEsol": -0.626, "LDA": -0.71, "one-shot HSE06": -0.642}], "agreement": {"margin": 0.03, "all methods": {"on_each_member's_sign": {"agree": 2, "disagree": 0}, "on_each_pair's_order": {"agree": 1, "disagree": 0}}, "r²SCAN against r²SCAN+rVV10": {"on_each_member's_sign": {"agree": 2, "disagree": 0}, "on_each_pair's_order": {"agree": 1, "disagree": 0}, "mean_difference": 0.067, "mean_absolute_difference_as_percent_of_the_mean_size": 7.4, "mean_absolute_difference_in_changes_between_members_as_percent_of_their_mean_size": 2.3}, "PBEsol against r²SCAN+rVV10": {"on_each_member's_sign": {"agree": 2, "disagree": 0}, "on_each_pair's_order": {"agree": 1, "disagree": 0}, "mean_difference": 0.071, "mean_absolute_difference_as_percent_of_the_mean_size": 7.8, "mean_absolute_difference_in_changes_between_members_as_percent_of_their_mean_size": 19.5}, "LDA against r²SCAN+rVV10": {"on_each_member's_sign": {"agree": 2, "disagree": 0}, "on_each_pair's_order": {"agree": 1, "disagree": 0}, "mean_difference": -0.0205, "mean_absolute_difference_as_percent_of_the_mean_size": 4.8, "mean_absolute_difference_in_changes_between_members_as_percent_of_their_mean_size": 16.6}, "one-shot HSE06 against r²SCAN+rVV10": {"on_each_member's_sign": {"agree": 2, "disagree": 0}, "on_each_pair's_order": {"agree": 1, "disagree": 0}, "mean_difference": 0.064, "mean_absolute_difference_as_percent_of_the_mean_size": 7.0, "mean_absolute_difference_in_changes_between_members_as_percent_of_their_mean_size": 22.9}}}]}